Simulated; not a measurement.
{"formula": "CuPtRhS4", "space_group": "Imma", "property": "spin–orbit splittings at the band edges", "method": {"name": "r²SCAN with spin–orbit coupling", "program": "dft", "known_error": "In our tests on 11 semiconductors with no atom heavier than tellurium, r²SCAN's split-off energies were typically 5% under the measured ones (in Carrier and Wei, arXiv:cond-mat/0403409), while its gaps are usually too narrow, and its spin splittings have had only one test against measurement (Sakano et al., arXiv:1205.3005)."}, "notes": ["The bands, and so the gap, were made self-consistent with spin–orbit coupling, with no atom moved.", "The crystal has an inversion, which with time reversal keeps every level twofold, so no band's spins are split.", "Coordinates of k are in the reciprocal axes of the conventional cell.", "The remaining notes are on the crystal's structure and ground state.", "r²SCAN puts Cu's and Ag's filled d levels too high, so such a compound's gap is typically 0.6 to 1.1 eV too narrow, and can close."], "values": {"r²SCAN_gap_without_the_coupling_eV": 0.66, "r²SCAN_gap_with_the_coupling_eV": 0.69, "valence_top_at": "near k = (0.33, 0.35, 0.42)", "conduction_bottom_at": "zone-boundary point k = (0, 0, 1)", "valence_spin_splitting_meV": 0, "valence_spin_splitting_coefficient_α_eV_Å": 0, "conduction_spin_splitting_meV": 0, "conduction_spin_splitting_coefficient_α_eV_Å": 0}, "structure": {"cell": {"a": 6.953, "b": 7.032, "c": 9.889}, "sites": [["Cu", "4e", 0, 0.25, 0.6298], ["Pt", "4a", 0, 0, 0], ["Rh", "4c", 0.25, 0.25, 0.25], ["S", "8h", 0, 0.021, 0.2415], ["S", "8i", 0.2326, 0.25, 0.0107]], "relaxed_in": "r²SCAN", "starting_structure": "a calculated one from the Alexandria database"}, "ground_state": {"method": "r²SCAN", "program": "dft", "energy_above_hull_meV_per_atom": 0, "magnetic_order": "none"}, "notes_on_the_results": {"notes": ["Without the coupling, neither edge is a threefold level that lies clear of the other bands, so no split-off energy is given."]}, "run_times": {"this_property": ["r²SCAN+SOC single point with band energies (14 atoms, 72 k-points, with a search for the band edges over many further k-points): 19 s on 16 vCPUs (AMD EPYC)."]}}